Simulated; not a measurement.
{"formula": "NiPt6Al", "space_group": "Fmmm", "property": "Bader charges", "method": {"name": "r²SCAN, with Bader's analysis of the density", "program": "our DFT code", "known_error": "In our tests on over 100 crystals, our DFT code's and VASP's mean charges of an element differed by 0.01 e in the median, and by about 0.3 e at most, in perchlorates, where our DFT code's match a calculation with all the electrons."}, "notes": ["Sites are numbered by element in the order of the structure's list, and are given only where an element's atoms differ by 0.05 e or more.", "A Bader charge is not an oxidation state: in a salt it's usually smaller, and in an alloy it also counts how the atoms share the space.", "Our own script averages the atoms' charges, and gives any maximum of the density on a bond between two like atoms of a non-metal or metalloid to those atoms.", "Electrons between the atoms, as in an electride, count as an atom's unless the density has a maximum there.", "The values leave out spin–orbit coupling.", "The remaining notes are on the crystal's structure and ground state.", "r²SCAN can give a metal moments that are too large, or that the real one lacks, and can choose the wrong order."], "values": {"mean_charges_e": {"Ni": 0.38, "Pt": -0.43, "Al": 2.18}, "charges_of_unlike_sites_e": {"Pt1": -0.15, "Pt2": -0.57}, "mean_basin_volumes_Å3": {"Ni": 10.4, "Pt": 16.9, "Al": 5.0}}, "structure": {"cell": {"a": 5.467, "b": 7.403, "c": 11.527}, "sites": [["Ni", "4a", 0, 0, 0], ["Pt", "8i", 0, 0, 0.2471], ["Pt", "16j", 0.25, 0.25, 0.1173], ["Al", "4b", 0, 0, 0.5]], "relaxed_in": "r²SCAN", "starting_structure": "a calculated one from the Alexandria database"}, "ground_state": {"method": "r²SCAN", "program": "our DFT code", "energy_above_hull_meV_per_atom": 75, "magnetic_order": "ferromagnetic"}, "run_times": {"this_property": ["Our DFT code, r²SCAN single point with Bader charges (8 atoms, 1,152 k-points, spin-polarised): 49 s on 16 vCPUs (AMD EPYC)."]}}